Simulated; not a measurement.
{"formula": "YSc2P3", "space_group": "Immm", "property": "electric field gradients and quadrupole couplings", "method": {"name": "r²SCAN", "program": "dft", "known_error": "In our tests on 74 crystals, 83 quadrupole couplings of various elements lay typically 10% from the measured ones, and within 25% four times in five, though small ones can be far off."}, "notes": ["The gradients are for atoms at rest. Vzz is the tensor's principal value of largest size. A coupling is the size of eQVzz/h, for the isotope's tabulated quadrupole moment Q (Stone, IAEA, INDC(NDS)-0833, 2021). A site's number counts its element's sites in the structure's order."], "caution": "Some of these results are doubtful; see the notes after them.", "structure": {"cell": {"a": 3.847, "b": 5.467, "c": 11.537}, "sites": [["Y", "2a", 0, 0, 0], ["Sc", "4i", 0, 0, 0.3344], ["P", "2d", 0.5, 0, 0.5], ["P", "4j", 0.5, 0, 0.1751]], "relaxed_in": "r²SCAN", "starting_structure": "a calculated one from the Alexandria database"}, "values": {"sites": {"Y": {"Vzz_1e21_V_per_m2": -2.13, "asymmetry": 0.06}, "Sc": {"Vzz_1e21_V_per_m2": 0.81, "asymmetry": 0.0, "Vzz_axis": "along b (towards a neighbouring P)", "isotope": "45Sc", "quadrupole_coupling_size_MHz": 4.31, "highest_NQR_line_MHz": 0.924}, "P1": {"Vzz_1e21_V_per_m2": -1.79, "asymmetry": 0.12}, "P2": {"Vzz_1e21_V_per_m2": 1.21, "asymmetry": 0.15}}}, "ground_state": {"method": "r²SCAN", "program": "dft", "energy_above_hull_meV_per_atom": 31, "magnetic_order": "none"}, "notes_on_the_results": {"notes": ["At Y, P1 and P2, a coarser mesh of k-points may change the gradient by up to a quarter, or by 0.04 × 10²¹ V/m² where it is small."]}, "run_times": {"this_property": ["r²SCAN single point with electric field gradients (6 atoms, 3,087 k-points): 14 s on 16 vCPUs (Intel Xeon).", "r²SCAN single point with electric field gradients (6 atoms, 1,536 k-points): 12 s on 4 vCPUs (AMD EPYC).", "Together these used 4.5 vCPU-minutes."]}}